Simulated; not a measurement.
{"material": "amorphous Al₀.₉Hf₀.₁O₁.₅₅ on monolayer MoS₂", "family": "amorphous insulators on monolayer channels", "design": {"channel": "MoS2", "host": "Al", "guest": "Hf", "share": 0.1, "nitrogen": 0}, "what": "one periodic stack of amorphous Al₀.₉Hf₀.₁O₁.₅₅ and monolayer MoS₂, with two interfaces", "formula": "Al46Hf5Mo12H8O83S24", "method": "A stack is periodic, with one perfect trigonal prismatic sheet of 12 formula units between the two faces of a film of the insulator. The film was melted and quenched alone by the learned potential PET-MAD, with every mass set to 25 u, and four hydrogens on each face, which extra anions balance (two H₂O in an oxide). Restraints kept it within 21 Å, the anions apart, and each hydrogen on an anion near its face. That potential, with D3's dispersion, laid the sheet on the film and set the stack's height. Then r²SCAN+rVV10 relaxed its atoms for up to about eight steps at Γ, and r²SCAN at one other k-point lined up the sheet and the film's middle by the potentials at their atoms. The insulator's edges are medians over 6 cells of the glass alone, which PET-MAD quenched and r²SCAN relaxed. They are from PBE0 with 1/ε∞ of exact exchange, in one snapshot of PET-MAD's zero-point and 300 K vibrations. The sheet is cut from the 2H crystal, as r²SCAN+rVV10 relaxes that. Its edges are the free sheet's in HSE06, each moved as spin–orbit coupling moves r²SCAN's. The code is our DFT code, but for the crystal, the spin–orbit shifts and the glass's ε∞, which are VASP's.", "check_against_measurements": {"summary": "This method failed its check, against 20 barriers for holes by photoemission on MoS₂ and WS₂ of one or more layers. A change of insulator was 1.31 eV off (root mean square), where 0.5 was allowed and predicting no change gives 1.28. The values were 1.0 eV off, and the worst, one each of TiO₂ and ZnO, 2.5 eV. Three changes of channel on silica were 0.95 eV off, against 0.57. Six conduction edges by internal photoemission were from 0.4 eV too low to 1.4 eV too high. These figures are from before hydrogen was tethered to the anions in the melt. The channel's gap, which the barrier for electrons subtracts, is unchecked, as are the density, the permittivity and the bonds.", "properties": {}}, "caveats": ["The barriers rest on the dipoles of the film's faces, which the potential and the assumed amount of hydrogen set, and the standard errors leave that out. The potential feels no long-range field, and nothing keeps a film unpolarised. So a stack's barriers are for the film's middle, between faces whose own can differ by 2 eV. An insulator that is grown on a sheet may meet it quite differently, and its screening of the sheet's gap isn't included.", "A stack has a gap if r²SCAN gives it over 0.3 eV at its one k-point. The others are averaged in, and the mean is unsound if they are the majority.", "By our own rule, a cell is partly crystallised if its cations' strongest Bragg peak is over half a perfect crystal's. Glassy ones have 0.15 to 0.4 of it, and some lie between.", "The hybrid's gaps of these glasses can miss those of real films by about 2 eV either way. Silica's is 9.9 eV against a measured 8.9 (Afanas'ev and Stesmans, 2000).", "The quick quench leaves defects in some films, such as molecules of water, or silicon with under four anions."], "against_photoemission": "This very pair wasn't compared. In the check's Al₂O₃ on monolayer MoS₂, the insulator's conduction edge over the channel's valence edge is 0.31 eV above one group's measured value, and the barrier for holes is 0.61 eV below one group's measured value. In the check's Al₂O₃ on multilayer MoS₂, the barrier for holes is within 0.1 eV of the median of 2 series of measurements (whose values span 0.0 eV). This design may miss by another amount.", "this_stack": {"electron_barrier_ev": 2.831, "hole_barrier_ev": 2.187, "r2scan_gap_at_one_k_point_ev": 1.791}, "mean_of_all_stacks": {"electron_barrier_ev": 2.239, "hole_barrier_ev": 2.779, "percent_with_a_gap": 100.0}, "partly_crystallised": false, "strongest_bragg_peak_of_the_cations": 0.214, "closest_pair_across_without_hydrogen": {"atoms": "S–O", "angstrom": 2.99}, "hydrogens_on_no_anion": 0, "oxygens_with_two_or_more_hydrogens": 1, "quench_ps": 14.1, "structure_from_learned_potential": {"lattice_angstrom": [[11.0, 0.0, 0.0], [-5.5, 9.526, 0.0], [0.0, 0.0, 24.665]], "sites_fractional": [["Mo", 0.1746, 0.6617, 0.0647], ["S", 0.8422, 0.3275, 0.0008], ["S", 0.8418, 0.3278, 0.1269], ["Mo", 0.3397, 0.9949, 0.0645], ["S", 0.0099, 0.6631, 0.0011], ["S", 0.0078, 0.6615, 0.1273], ["Mo", 0.1737, 0.1609, 0.065], ["S", 0.8412, 0.8285, 0.0017], ["S", 0.8414, 0.8279, 0.128], ["Mo", 0.3392, 0.4941, 0.0647], ["S", 0.0079, 0.1614, 0.0022], ["S", 0.0076, 0.1618, 0.1281], ["Mo", 0.5065, 0.8294, 0.0648], ["S", 0.1746, 0.4953, 0.0017], ["S", 0.1732, 0.4946, 0.1279], ["Mo", 0.5055, 0.3264, 0.0635], ["S", 0.1735, 0.995, 0.0017], ["S", 0.1737, 0.9945, 0.1279], ["Mo", 0.675, 0.6627, 0.0644], ["S", 0.3388, 0.3278, 0.0015], ["S", 0.341, 0.328, 0.1276], ["Mo", 0.8416, 0.9945, 0.0651], ["S", 0.5068, 0.662, 0.0019], ["S", 0.5062, 0.6628, 0.1271], ["Mo", 0.674, 0.1622, 0.0642], ["S", 0.3405, 0.8284, 0.0016], ["S", 0.3401, 0.8299, 0.1279], ["Mo", 0.8444, 0.4947, 0.0634], ["S", 0.5063, 0.1605, 0.0008], ["S", 0.5067, 0.1624, 0.127], ["Mo", 0.0076, 0.8283, 0.0647], ["S", 0.6749, 0.4952, 0.001], ["S", 0.6769, 0.4923, 0.1249], ["Mo", 0.0083, 0.328, 0.0645], ["S", 0.6745, 0.9947, 0.0019], ["S", 0.6746, 0.997, 0.1276], ["O", 0.8704, 0.4946, 0.5887], ["Al", 0.2127, 0.5466, 0.29], ["O", 0.6789, 0.1629, 0.7525], ["O", 0.6364, 0.0488, 0.411], ["O", 0.0343, 0.4397, 0.2829], ["Al", 0.1705, 0.7175, 0.3876], ["Al", 0.9389, 0.5831, 0.5287], ["Hf", 0.4889, 0.9695, 0.7531], ["O", 0.4154, 0.6486, 0.5285], ["O", 0.2467, 0.1541, 0.303], ["O", 0.867, 0.6955, 0.516], ["Al", 0.0801, 0.8449, 0.6913], ["O", 0.809, 0.4286, 0.2425], ["O", 0.295, 0.4335, 0.2597], ["O", 0.4492, 0.1638, 0.7686], ["Al", 0.699, 0.5012, 0.2608], ["O", 0.8376, 0.4667, 0.4757], ["O", 0.5576, 0.2958, 0.683], ["Al", 0.793, 0.1752, 0.6998], ["O", 0.3212, 0.9611, 0.2839], ["O", 0.5163, 0.5288, 0.7214], ["O", 0.2186, 0.4042, 0.7619], ["O", 0.9951, 0.6423, 0.3813], ["Al", 0.2527, 0.0863, 0.5609], ["O", 0.5881, 0.5591, 0.2269], ["O", 0.6381, 0.0244, 0.5884], ["O", 0.371, 0.6041, 0.6743], ["O", 0.6656, 0.8434, 0.2431], ["Al", 0.5134, 0.6694, 0.2526], ["O", 0.5918, 0.3389, 0.2923], ["O", 0.2183, 0.9775, 0.7267], ["Al", 0.6889, 0.374, 0.6301], ["Al", 0.6218, 0.2928, 0.7499], ["Al", 0.7604, 0.2118, 0.5737], ["Al", 0.9443, 0.8799, 0.5234], ["O", 0.0724, 0.9687, 0.3659], ["O", 0.4477, 0.0112, 0.677], ["Al", 0.3259, 0.4356, 0.7029], ["Hf", 0.3754, 0.4334, 0.5163], ["O", 0.7602, 0.5433, 0.6614], ["O", 0.9417, 0.2441, 0.592], ["O", 0.628, 0.2737, 0.569], ["O", 0.9811, 0.6737, 0.7192], ["Al", 0.9435, 0.5942, 0.6513], ["Al", 0.3875, 0.7084, 0.4654], ["O", 0.5742, 0.2001, 0.4624], ["Al", 0.1513, 0.2165, 0.7789], ["O", 0.0198, 0.0874, 0.7341], ["O", 0.3627, 0.5099, 0.4414], ["O", 0.0675, 0.2199, 0.3255], ["Al", 0.6668, 0.0061, 0.2591], ["O", 0.9608, 0.3089, 0.7149], ["O", 0.689, 0.4625, 0.3946], ["Al", 0.2807, 0.0255, 0.7945], ["O", 0.3646, 0.7765, 0.6052], ["O", 0.0789, 0.5375, 0.6445], ["Al", 0.6937, 0.5773, 0.7213], ["O", 0.9804, 0.0282, 0.8756], ["Al", 0.726, 0.932, 0.6097], ["O", 0.822, 0.2047, 0.5038], ["O", 0.3637, 0.2341, 0.5205], ["O", 0.7916, 0.0196, 0.6756], ["Al", 0.8366, 0.6166, 0.3648], ["O", 0.9803, 0.9157, 0.6634], ["O", 0.1999, 0.1121, 0.8235], ["O", 0.1753, 0.3394, 0.6531], ["O", 0.7409, 0.7589, 0.7259], ["Al", 0.9273, 0.5914, 0.7847], ["O", 0.3641, 0.6915, 0.2482], ["Al", 0.7021, 0.2534, 0.2788], ["O", 0.3897, 0.8775, 0.4761], ["O", 0.2542, 0.4804, 0.3526], ["Al", 0.4446, 0.572, 0.3757], ["Al", 0.3811, 0.1469, 0.6945], ["Al", 0.4652, 0.0328, 0.4249], ["O", 0.0267, 0.2338, 0.8204], ["Hf", 0.985, 0.1662, 0.5213], ["O", 0.0934, 0.7689, 0.6304], ["Al", 0.916, 0.9056, 0.4048], ["Al", 0.6266, 0.9046, 0.3764], ["Al", 0.031, 0.3622, 0.6479], ["O", 0.2349, 0.7003, 0.3255], ["O", 0.5594, 0.6622, 0.3199], ["O", 0.936, 0.9366, 0.266], ["Al", 0.1844, 0.6872, 0.6062], ["O", 0.7782, 0.2936, 0.348], ["Al", 0.4332, 0.6458, 0.6038], ["O", 0.3464, 0.9156, 0.8094], ["Al", 0.9471, 0.2897, 0.3254], ["O", 0.7943, 0.655, 0.3003], ["O", 0.5403, 0.831, 0.7446], ["Al", 0.2603, 0.3223, 0.3202], ["O", 0.5083, 0.75, 0.4104], ["O", 0.7673, 0.2673, 0.6469], ["Al", 0.8701, 0.932, 0.712], ["O", 0.9961, 0.4902, 0.8015], ["O", 0.4378, 0.1497, 0.3759], ["O", 0.9478, 0.9926, 0.4678], ["O", 0.1286, 0.6804, 0.5365], ["O", 0.789, 0.9116, 0.3592], ["O", 0.8123, 0.72, 0.416], ["O", 0.5459, 0.9156, 0.3159], ["O", 0.1137, 0.1319, 0.5715], ["Al", 0.2685, 0.0283, 0.3459], ["Al", 0.5352, 0.3302, 0.3597], ["Al", 0.7756, 0.8162, 0.2935], ["O", 0.4208, 0.3961, 0.359], ["O", 0.2092, 0.6214, 0.4368], ["Al", 0.46, 0.9631, 0.6089], ["Al", 0.169, 0.4417, 0.4252], ["Al", 0.5432, 0.2908, 0.5121], ["O", 0.5814, 0.1002, 0.2412], ["O", 0.413, 0.4748, 0.5921], ["O", 0.6045, 0.7647, 0.6315], ["O", 0.7342, 0.4726, 0.7677], ["Al", 0.2478, 0.8609, 0.5162], ["O", 0.2879, 0.2453, 0.7168], ["Hf", 0.7814, 0.2781, 0.4303], ["Al", 0.3737, 0.8328, 0.2906], ["Al", 0.5479, 0.7059, 0.7034], ["O", 0.817, 0.1614, 0.2782], ["Al", 0.0475, 0.3757, 0.7816], ["O", 0.9867, 0.3327, 0.404], ["O", 0.8488, 0.945, 0.5619], ["O", 0.1295, 0.9296, 0.5206], ["O", 0.9562, 0.743, 0.8172], ["O", 0.2796, 0.9052, 0.3934], ["O", 0.2862, 0.1158, 0.6322], ["Hf", 0.1273, 0.1393, 0.6577], ["O", 0.5799, 0.4662, 0.4956], ["Al", 0.7446, 0.5681, 0.4623], ["Al", 0.0576, 0.0601, 0.307], ["O", 0.1515, 0.3382, 0.4907], ["O", 0.3568, 0.9948, 0.563], ["H", 0.3987, 0.0397, 0.2639], ["H", 0.2711, 0.392, 0.2241], ["H", 0.9102, 0.4599, 0.2518], ["H", 0.5781, 0.5408, 0.1883], ["H", 0.9332, 0.7565, 0.8532], ["H", 0.9804, 0.1141, 0.8565], ["H", 0.9871, 0.0479, 0.9138], ["H", 0.113, 0.0666, 0.8505]]}, "structure_after_r2scan": {"lattice_angstrom": [[11.0, 0.0, 0.0], [-5.5, 9.526, 0.0], [0.0, 0.0, 24.665]], "sites_fractional": [["Mo", 0.2052, 0.6829, 0.0633], ["S", 0.8717, 0.3482, 0.9991], ["S", 0.8723, 0.3485, 0.126], ["Mo", 0.3713, 0.0164, 0.0632], ["S", 0.0393, 0.6833, 0.9997], ["S", 0.038, 0.6814, 0.1266], ["Mo", 0.2041, 0.1814, 0.0633], ["S", 0.8713, 0.8488, 0.0002], ["S", 0.8704, 0.8477, 0.1272], ["Mo", 0.3704, 0.5156, 0.0626], ["S", 0.0375, 0.1811, 0.0004], ["S", 0.0379, 0.1824, 0.1269], ["Mo", 0.5376, 0.8502, 0.0633], ["S", 0.2043, 0.5161, 0.9995], ["S", 0.204, 0.5149, 0.1263], ["Mo", 0.5382, 0.3487, 0.0621], ["S", 0.2037, 0.015, 1.0], ["S", 0.2044, 0.0153, 0.1269], ["Mo", 0.7048, 0.6826, 0.0631], ["S", 0.3701, 0.3482, 0.9995], ["S", 0.3716, 0.3489, 0.1259], ["Mo", 0.8709, 0.0148, 0.0638], ["S", 0.5378, 0.6833, 0.9998], ["S", 0.5363, 0.6831, 0.1256], ["Mo", 0.7047, 0.1829, 0.063], ["S", 0.3714, 0.8498, 0.9999], ["S", 0.3712, 0.8505, 0.1268], ["Mo", 0.8731, 0.5152, 0.0624], ["S", 0.5378, 0.1819, 0.9992], ["S", 0.5383, 0.1839, 0.1262], ["Mo", 0.0375, 0.8485, 0.0636], ["S", 0.7058, 0.5164, 0.9993], ["S", 0.7076, 0.5149, 0.1248], ["Mo", 0.0379, 0.3486, 0.0628], ["S", 0.705, 0.0157, 0.0001], ["S", 0.7046, 0.017, 0.1268], ["O", 0.862, 0.4926, 0.5894], ["Al", 0.2079, 0.5415, 0.2901], ["O", 0.6706, 0.1583, 0.7529], ["O", 0.6305, 0.0445, 0.4109], ["O", 0.0294, 0.4348, 0.2826], ["Al", 0.1648, 0.7119, 0.387], ["Al", 0.932, 0.5804, 0.5295], ["Hf", 0.4804, 0.9652, 0.754], ["O", 0.4071, 0.6429, 0.5285], ["O", 0.2405, 0.1484, 0.3036], ["O", 0.8601, 0.6926, 0.5161], ["Al", 0.0726, 0.8404, 0.6925], ["O", 0.8022, 0.4215, 0.2412], ["O", 0.2859, 0.4257, 0.2592], ["O", 0.4407, 0.1606, 0.769], ["Al", 0.6916, 0.4934, 0.2598], ["O", 0.8324, 0.4647, 0.4759], ["O", 0.5492, 0.2913, 0.6834], ["Al", 0.7845, 0.1707, 0.7002], ["O", 0.3123, 0.9537, 0.2842], ["O", 0.5064, 0.5239, 0.7225], ["O", 0.2094, 0.3999, 0.7625], ["O", 0.9899, 0.6346, 0.3781], ["Al", 0.2451, 0.082, 0.5615], ["O", 0.5779, 0.5485, 0.226], ["O", 0.6304, 0.0205, 0.589], ["O", 0.3622, 0.5988, 0.6742], ["O", 0.6629, 0.8377, 0.2429], ["Al", 0.5097, 0.6652, 0.2526], ["O", 0.5849, 0.3309, 0.2914], ["O", 0.2103, 0.9729, 0.7281], ["Al", 0.6812, 0.3705, 0.6306], ["Al", 0.6133, 0.2881, 0.7501], ["Al", 0.7525, 0.2077, 0.5741], ["Al", 0.938, 0.8772, 0.5246], ["O", 0.0669, 0.9643, 0.3672], ["O", 0.4395, 0.0071, 0.6776], ["Al", 0.3166, 0.4307, 0.7034], ["Hf", 0.3684, 0.429, 0.5167], ["O", 0.7525, 0.5388, 0.663], ["O", 0.9335, 0.2382, 0.5927], ["O", 0.6213, 0.2704, 0.5693], ["O", 0.9744, 0.669, 0.7206], ["Al", 0.9354, 0.59, 0.6522], ["Al", 0.3808, 0.7043, 0.4656], ["O", 0.5671, 0.1957, 0.4628], ["Al", 0.142, 0.2122, 0.7791], ["O", 0.01, 0.0813, 0.7353], ["O", 0.3562, 0.5044, 0.4414], ["O", 0.0617, 0.2148, 0.3261], ["Al", 0.6643, 0.0005, 0.2591], ["O", 0.9522, 0.3048, 0.7157], ["O", 0.6829, 0.4549, 0.3945], ["Al", 0.2742, 0.0226, 0.7956], ["O", 0.3575, 0.7728, 0.6056], ["O", 0.0704, 0.5326, 0.6448], ["Al", 0.6837, 0.5722, 0.7224], ["O", 0.9667, 0.0213, 0.8767], ["Al", 0.7181, 0.928, 0.6102], ["O", 0.815, 0.2021, 0.5041], ["O", 0.3565, 0.2301, 0.5214], ["O", 0.7842, 0.0157, 0.676], ["Al", 0.83, 0.6081, 0.3641], ["O", 0.9718, 0.9102, 0.6643], ["O", 0.1926, 0.1094, 0.8245], ["O", 0.1665, 0.3345, 0.6535], ["O", 0.7316, 0.7539, 0.727], ["Al", 0.9176, 0.5858, 0.7858], ["O", 0.3607, 0.6871, 0.2473], ["Al", 0.6968, 0.2464, 0.278], ["O", 0.384, 0.8734, 0.4765], ["O", 0.2487, 0.4754, 0.3525], ["Al", 0.4389, 0.5667, 0.3759], ["Al", 0.3726, 0.1423, 0.695], ["Al", 0.4592, 0.0281, 0.4256], ["O", 0.0182, 0.2298, 0.8214], ["Hf", 0.9766, 0.1616, 0.5216], ["O", 0.0865, 0.7651, 0.6317], ["Al", 0.9097, 0.8998, 0.4055], ["Al", 0.6206, 0.9001, 0.3767], ["Al", 0.0224, 0.3576, 0.6485], ["O", 0.2334, 0.6959, 0.3255], ["O", 0.5536, 0.6572, 0.3199], ["O", 0.9318, 0.9287, 0.2673], ["Al", 0.1771, 0.6833, 0.6072], ["O", 0.7725, 0.2895, 0.3474], ["Al", 0.4259, 0.641, 0.6038], ["O", 0.3403, 0.9136, 0.8113], ["Al", 0.9416, 0.2858, 0.326], ["O", 0.7855, 0.6464, 0.2997], ["O", 0.5314, 0.8273, 0.744], ["Al", 0.254, 0.3168, 0.3206], ["O", 0.5014, 0.745, 0.4103], ["O", 0.7604, 0.2644, 0.6474], ["Al", 0.861, 0.9267, 0.7127], ["O", 0.9875, 0.4857, 0.8034], ["O", 0.4317, 0.1442, 0.376], ["O", 0.9399, 0.9875, 0.4682], ["O", 0.1219, 0.6773, 0.5373], ["O", 0.7826, 0.9055, 0.3597], ["O", 0.8082, 0.7134, 0.4152], ["O", 0.5418, 0.9107, 0.3154], ["O", 0.1046, 0.1254, 0.5719], ["Al", 0.2619, 0.0227, 0.3467], ["Al", 0.529, 0.3239, 0.3592], ["Al", 0.7704, 0.8097, 0.2943], ["O", 0.4156, 0.3912, 0.3585], ["O", 0.203, 0.6166, 0.4367], ["Al", 0.4523, 0.9592, 0.6095], ["Al", 0.1628, 0.4364, 0.4257], ["Al", 0.5354, 0.2864, 0.5125], ["O", 0.5787, 0.0929, 0.2392], ["O", 0.4072, 0.4705, 0.5925], ["O", 0.5971, 0.7603, 0.6319], ["O", 0.7245, 0.4673, 0.7689], ["Al", 0.2417, 0.8573, 0.5165], ["O", 0.278, 0.2398, 0.7173], ["Hf", 0.7745, 0.2752, 0.4302], ["Al", 0.3699, 0.8287, 0.2899], ["Al", 0.5389, 0.7008, 0.7035], ["O", 0.8127, 0.1559, 0.2787], ["Al", 0.0388, 0.3716, 0.7823], ["O", 0.9805, 0.3276, 0.4041], ["O", 0.84, 0.9407, 0.5622], ["O", 0.1231, 0.9262, 0.5206], ["O", 0.944, 0.7347, 0.8195], ["O", 0.2725, 0.8993, 0.3937], ["O", 0.2764, 0.1099, 0.6331], ["Hf", 0.1177, 0.1343, 0.6582], ["O", 0.573, 0.4618, 0.4952], ["Al", 0.7384, 0.5639, 0.4626], ["Al", 0.0515, 0.0548, 0.308], ["O", 0.144, 0.3334, 0.4912], ["O", 0.3502, 0.9917, 0.5632], ["H", 0.3823, 0.033, 0.2627], ["H", 0.2508, 0.3807, 0.2246], ["H", 0.9034, 0.4541, 0.2503], ["H", 0.5342, 0.4983, 0.193], ["H", 0.9098, 0.7478, 0.8534], ["H", 0.9699, 0.1075, 0.8571], ["H", 0.9754, 0.0441, 0.9146], ["H", 0.108, 0.0632, 0.8509]]}, "definitions": "The barrier for holes is the channel's valence edge less the insulator's, and that for electrons is the insulator's conduction edge less the channel's. By our own rule, the glass's valence edge passes over one filled level for every 20 anions, which in oxides usually puts it 0.2 to 0.7 eV under the highest, and with nitrogen can put it further. Its conduction edge passes over up to as many empty levels that are spread over fewer than ten atoms.", "run_times": ["r²SCAN and HSE06 on the channel in our DFT code, 2 runs (3 to 12 atoms): 8 to 30 s each on 16 vCPUs (AMD EPYC, Intel Xeon).", "melt, quench and vibrations of the glass with PET-MAD, 6 runs (120 atoms): 1,011 to 3,952 s each on 4 vCPUs (AMD EPYC, Intel Xeon).", "r²SCAN relaxation of the glass in our DFT code, 6 runs (120 atoms): 106 to 282 s each on 16 vCPUs (AMD EPYC, Intel Xeon).", "levels of the glass in our DFT code, once with HSE06 and twice with dielectric-dependent PBE0, 6 runs (120 atoms): 231 to 403 s each on 16 vCPUs (AMD EPYC, Intel Xeon).", "melt and quench of the film with PET-MAD, 16 runs (142 atoms): 1,057 to 2,315 s each on 4 vCPUs (AMD EPYC, Intel Xeon).", "relaxation of the sheet on the film with PET-MAD and D3, 16 runs (178 atoms): 327 to 498 s each on 4 vCPUs (Intel Xeon).", "r²SCAN+rVV10 relaxation of the stack in our DFT code, 16 runs (178 atoms): 44 to 148 s each on 16 vCPUs (AMD EPYC, Intel Xeon)."]}